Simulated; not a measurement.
{"formula": "ScFeAl5", "space_group": "P4/mmm", "property": "magnetic ground state among collinear orders", "method": {"name": "r²SCAN", "program": "dft", "known_error": "On metals of V to Ni other than oxides and halides in our tests, it told rightly whether a magnet has a net moment or is an antiferromagnet in 82 of 96, made strong magnets' net moments 14% too large on average, and gave moments to 13 of 22 that have no magnetic order. Its competing phases and elements may have used any of our builds. Put on one zero, their energies agreed within 0.13 meV per atom in nine of ten, but about one magnetic run in fifty ended in another state."}, "notes": ["The moments are spins alone, and a site's is that within a sphere whose radius is about 0.4 of its atom's shortest bond.", "r²SCAN puts the magnetic metals Cr, Fe and Co too low in energy beside many of their compounds, so one that has been made can seem unstable, most of all where that element is among its competing phases.", "Plain r²SCAN's moments in the antiferromagnetic metals that we tested were about right where the measured ones are large, but 1 to 2 μB too high where those are about 2 μB or less. Plain r²SCAN also gives moments, small or large, to many metals that have no magnetic order."], "caution": "Some of these results are doubtful; see the notes after them.", "structure": {"cell": {"a": 4.14, "c": 6.658}, "sites": [["Sc", "1a", 0, 0, 0], ["Fe", "1b", 0, 0, 0.5], ["Al", "1c", 0.5, 0.5, 0], ["Al", "4i", 0, 0.5, 0.304]], "relaxed_in": "r²SCAN", "starting_structure": "a calculated one from the Alexandria database"}, "values": {"magnetic_order": "antiferromagnetic", "kind_of_order_is_decided_in_this_method": true, "net_moment_μB_per_formula_unit": 0.0, "site_moments_μB": {"Fe": [1.61, -1.61]}, "list_of_orders": [{"order": "the ground state's order (spins opposed in all of the Fe–Fe pairs at 4.13 Å and all at 6.62 Å)", "energy_meV_per_magnetic_atom": -107}, {"order": "spins opposed in all of the Fe–Fe pairs at 4.13 Å and half at 6.62 Å", "energy_meV_per_magnetic_atom": -90}, {"order": "spins opposed in all of the Fe–Fe pairs at 4.13 Å and none at 6.62 Å", "energy_meV_per_magnetic_atom": -85}, {"order": "spins opposed in half of the Fe–Fe pairs at 4.13 Å and none at 6.62 Å (1.0 μB on Fe)", "energy_meV_per_magnetic_atom": -16.3}, {"order": "parallel spins (0.5 μB on Fe)", "energy_meV_per_magnetic_atom": 0}]}, "ground_state": {"method": "r²SCAN", "program": "dft", "energy_above_hull_meV_per_atom": 15}, "notes_on_the_results": {"notes": ["By their coarse meshes of k-points, the list's energies can be several meV off.", "Spins are opposed in all of the Fe–Fe pairs at 4.14 Å and in none at 5.85 Å. The spins form alternating (111) layers, 2.7 Å apart.", "This is the lowest state found from 13 collinear starts. The list's distances and energies, per Fe, are from rougher runs with fewer k-points, on the structure relaxed from parallel spins. With the two compared states relaxed and with the full k-points, this state lies 115 meV per Fe below parallel spins."]}}